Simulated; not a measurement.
{"material": "Pmn2₁ WTe₂(001) on Fm-3m Al(111)", "family": "joints between two conductors", "design": {"substrate": "Al", "film": "WTe2", "fit": 1}, "method": "One abrupt interface between two stoichiometric slabs in vacuum, at 0 K, with the film strained to the substrate. Indices are on the axes of each space group's standard setting. Each crystal was relaxed beforehand in r²SCAN+rVV10 in VASP. The learned potential PET-MAD ranked its faces and endings, and with D3 chose the arrangement, and but for magnetic metals and some other magnets set the film's thinning and inner displacements and each slab's far face, which DFT holds as they are. r²SCAN+rVV10 in our DFT code (PAW, 480 eV, dipole correction) relaxed up to 6 Å on each side of the interface, and the same atoms of each slab alone, for up to three pairs of endings. The values are those of the pair with the highest work of separation less the cost of its two cuts, which is the potential's less what the bare slabs gain in DFT.", "check_against_measurements": {"summary": "The works were compared with published values for 30 pairs. The 6 pairs of solid elements, whose values rest on estimated surface energies, were 0.27 J/m² off (root mean square), but the 24 of a metal on a carbide, nitride or boride, mostly measured as liquid drops and then raised by 28% (the median by which the solid metals' calculated surface energies exceed their liquids' measured surface tensions), were 1.3 J/m² too high on average, and their differences hardly beat predicting none (1.15 against 1.26 J/m²). The work functions of 41 faces, nearly all of elements, were 0.31 eV off, and 0.11 eV too low on average. Works between other compounds, and the distance, are unchecked. About a fifth of the library was added after this comparison: most of its magnets, ordered alloys and semimetals, every crystal of over 24 atoms, and those with Pr, Nd or a noble gas.", "properties": {"work of separation": {"bar": "missed, with an error in a change of 1.18 J/m², against a bar of 0.45 and 1.44 for predicting no change", "least_change_taken_as_resolved": "1.45 J/m²"}, "contact potential": {"bar": "missed, with an error in a change of 0.41 eV, against a bar of 0.30 and 0.82 for predicting no change", "least_change_taken_as_resolved": "0.45 eV"}}}, "warnings": ["Nothing tests how far the two crystals would react in time, or whether this interface could be grown. Other faces, endings or oxygen contents can give very different values."], "caution": "Some of these results are doubtful; see the notes after them.", "substrate": {"formula": "Al", "space_group": "Fm-3m", "lattice_lengths_A": [3.978, 3.978, 3.978], "face": "(111)", "cells_in_the_ending": 1, "outer_planes_before_relaxing": "Al, Al at 2.3 Å", "bare_work_function_eV": 4.1}, "film": {"formula": "WTe2", "space_group": "Pmn2_1", "lattice_lengths_A": [3.497, 6.279, 14.387], "face": "(001)", "cells_in_the_ending": 1, "outer_planes_before_relaxing": "Te, Te at 0.6 Å, W₂ at 2.1 Å", "on_the_relaxed_bare_face": "each element's outermost atom lies at a depth of 0.0 Å for Te and 2.0 Å for W", "note": "The lattice lengths are the unstrained crystal's, and the bare levels the strained film's.", "bare_work_function_eV": 4.7}, "fit": "6 cells of WTe₂(001) on 19 of Al(111), with [310] along [2-53], in 130.2 Å² and 186 atoms; the film is strained by +1.2% and −2.4% in the plane and +0.8% along its normal", "values": {"work_of_separation_J_per_m2": 0.44, "shortest_distance_across_A": 3.1, "contact_potential_eV": 0.59}, "standard_errors": {}, "definitions": {"work_of_separation_J_per_m2": "The energy to part the interface into two relaxed slabs, with the film still strained.", "shortest_distance_across_A": "The shortest distance between an atom of the substrate and one of the film.", "contact_potential_eV": "The film's work function less the substrate's, on the bare faces that join."}, "search": ["the learned potential PET-MAD, with D3's dispersion, relaxed 32 placings, and has a work of separation of 0.68 J/m² for this one", "WTe₂ ends, before relaxing and in one cell of its face, in Te, Te at 0.6 Å, W₂ at 2.1 Å"], "other_endings": [], "bonding": "shortest distance across 3.10 Å (Te–Al, the film's atom first); contacts within 1.17 times their covalent radii and 0.7 Å of both atoms' shortest: none", "structure": {"cell_A": [[-1.406, -12.179, 0.0], [9.844, -7.308, 0.0], [0.0, 0.0, 40.32]], "symbols": "Al Al Al Al Al Al Al Al Al Al Al Al Al Al Al Al Al Al Al Al Al Al Al Al Al Al Al Al Al Al Al Al Al Al Al Al Al Al Al Al Al Al Al Al Al Al Al Al Al Al Al Al Al Al Al Al Al Al Al Al Al Al Al Al Al Al Al Al Al Al Al Al Al Al Al Al Al Al Al Al Al Al Al Al Al Al Al Al Al Al Al Al Al Al Al Al Al Al Al Al Al Al Al Al Al Al Al Al Al Al Al Al Al Al Te Te W W Te Te Te Te W W Te Te Te Te W W Te Te Te Te W W Te Te Te Te W W Te Te Te Te W W Te Te Te Te W W Te Te Te Te W W Te Te Te Te W W Te Te Te Te W W Te Te Te Te W W Te Te Te Te W W Te Te", "substrate_atoms": 114, "positions_from_the_learned_potential_A": [[4.22, -13.81, 7.38], [2.81, -13.0, 9.7], [2.81, -14.62, 12.0], [4.22, -13.8, 14.3], [2.81, -13.01, 16.57], [2.75, -14.53, 19.07], [2.81, -11.38, 7.38], [1.41, -10.56, 9.7], [1.41, -12.18, 12.0], [2.81, -11.37, 14.3], [1.38, -10.54, 16.58], [1.37, -12.16, 18.82], [1.4, -8.94, 7.38], [0.0, -8.12, 9.7], [0.0, -9.74, 12.0], [1.41, -8.93, 14.3], [-0.03, -8.13, 16.65], [0.07, -9.76, 19.22], [8.44, -16.25, 7.38], [7.03, -15.43, 9.7], [7.03, -17.05, 12.0], [8.44, -16.24, 14.3], [7.03, -15.42, 16.61], [7.02, -17.04, 18.87], [7.03, -13.81, 7.38], [5.63, -13.0, 9.7], [5.63, -14.62, 12.0], [7.03, -13.8, 14.3], [5.63, -13.01, 16.57], [5.61, -14.62, 18.94], [5.62, -11.38, 7.38], [4.22, -10.56, 9.7], [4.22, -12.18, 12.0], [5.63, -11.37, 14.3], [4.22, -10.55, 16.57], [4.21, -12.2, 18.8], [4.22, -8.94, 7.38], [2.81, -8.12, 9.7], [2.81, -9.74, 12.0], [4.22, -8.93, 14.3], [2.8, -8.1, 16.57], [2.8, -9.73, 18.8], [2.81, -6.5, 7.38], [1.41, -5.69, 9.7], [1.41, -7.31, 12.0], [2.81, -6.5, 14.3], [1.4, -5.68, 16.56], [1.44, -7.3, 18.87], [1.4, -4.07, 7.38], [0.0, -3.25, 9.7], [0.0, -4.87, 12.0], [1.41, -4.06, 14.3], [-0.02, -3.24, 16.56], [-0.01, -4.9, 18.85], [-0.0, -6.5, 7.38], [8.44, -13.0, 9.7], [8.44, -14.62, 12.0], [0.0, -6.5, 14.3], [8.44, -13.02, 16.58], [8.52, -14.62, 19.12], [8.44, -11.38, 7.38], [7.03, -10.56, 9.7], [7.03, -12.18, 12.0], [8.44, -11.37, 14.3], [7.04, -10.55, 16.58], [7.06, -12.21, 18.84], [7.03, -8.94, 7.38], [5.63, -8.12, 9.7], [5.63, -9.74, 12.0], [7.03, -8.93, 14.3], [5.64, -8.1, 16.59], [5.64, -9.74, 18.85], [5.62, -6.5, 7.38], [4.22, -5.69, 9.7], [4.22, -7.31, 12.0], [5.63, -6.5, 14.3], [4.24, -5.67, 16.57], [4.25, -7.27, 18.85], [4.22, -4.07, 7.38], [2.81, -3.25, 9.7], [2.81, -4.87, 12.0], [4.22, -4.06, 14.3], [2.83, -3.23, 16.56], [2.86, -4.82, 18.78], [1.4, -13.81, 7.38], [0.0, -13.0, 9.7], [1.41, -2.44, 12.0], [1.41, -13.8, 14.3], [-0.02, -12.97, 16.54], [1.37, -2.4, 18.74], [-0.0, -11.38, 7.38], [8.44, -17.87, 9.7], [0.0, -0.0, 12.0], [0.0, -11.37, 14.3], [8.44, -17.85, 16.61], [9.8, -7.29, 18.93], [-0.0, -1.63, 7.38], [8.44, -8.12, 9.7], [8.44, -9.74, 12.0], [0.0, -1.62, 14.3], [8.42, -8.11, 16.64], [8.41, -9.79, 18.98], [8.44, -6.5, 7.38], [7.03, -5.69, 9.7], [7.03, -7.31, 12.0], [8.44, -6.5, 14.3], [7.01, -5.69, 16.65], [6.98, -7.33, 19.14], [5.62, -16.25, 7.38], [4.22, -15.43, 9.7], [5.63, -4.87, 12.0], [5.63, -16.24, 14.3], [4.21, -15.44, 16.65], [5.57, -4.8, 19.22], [1.06, -11.98, 32.94], [4.55, -12.4, 32.33], [2.3, -13.37, 30.95], [-0.39, -12.61, 30.73], [2.98, -11.15, 29.37], [2.26, -1.82, 28.75], [4.09, -12.56, 25.72], [0.55, -12.31, 25.02], [2.82, -11.38, 23.63], [5.51, -11.81, 23.53], [2.18, -13.58, 22.05], [4.25, -10.65, 21.39], [-0.34, -8.73, 32.94], [3.15, -9.15, 32.33], [0.9, -10.12, 30.95], [8.05, -16.67, 30.73], [1.58, -7.9, 29.37], [-0.56, -10.75, 28.75], [2.59, -9.44, 25.56], [-0.81, -8.88, 25.26], [1.35, -7.86, 23.72], [4.16, -8.9, 23.46], [0.72, -10.14, 22.2], [2.93, -7.32, 21.61], [8.09, -12.79, 32.94], [1.74, -5.9, 32.33], [-0.51, -6.88, 30.95], [6.64, -13.42, 30.73], [0.17, -4.65, 29.37], [7.88, -14.81, 28.75], [1.28, -6.07, 25.72], [7.55, -13.02, 25.07], [-0.0, -4.86, 23.66], [2.68, -5.36, 23.5], [-0.73, -7.03, 22.12], [1.41, -4.18, 21.38], [6.69, -9.54, 32.94], [0.33, -2.66, 32.33], [7.93, -10.94, 30.95], [5.24, -10.17, 30.73], [8.61, -8.71, 29.37], [6.47, -11.56, 28.75], [-0.18, -2.91, 25.59], [6.18, -9.69, 25.16], [8.4, -8.63, 23.78], [1.39, -2.45, 23.46], [7.81, -10.91, 22.2], [0.15, -0.75, 21.74], [5.28, -6.3, 32.94], [8.77, -6.72, 32.33], [6.52, -7.69, 30.95], [3.83, -6.92, 30.73], [7.2, -5.46, 29.37], [5.07, -8.32, 28.75], [8.31, -6.9, 25.83], [4.69, -6.61, 25.04], [7.01, -5.68, 23.79], [8.34, -18.3, 23.66], [6.39, -7.79, 22.13], [7.04, -17.13, 21.65], [3.87, -3.05, 32.94], [5.96, -15.65, 32.33], [5.11, -4.44, 30.95], [2.42, -3.68, 30.73], [4.39, -14.4, 29.37], [3.66, -5.07, 28.75], [5.39, -15.91, 25.71], [3.38, -3.25, 25.15], [4.19, -14.4, 23.77], [6.99, -15.36, 23.62], [5.02, -4.51, 22.22], [5.78, -13.83, 21.73]], "relaxed_positions_A": [[4.22, -13.81, 7.38], [2.81, -13.0, 9.7], [2.81, -14.62, 12.0], [4.22, -13.8, 14.3], [2.8, -13.0, 16.6], [2.77, -14.61, 18.99], [2.81, -11.38, 7.38], [1.41, -10.56, 9.7], [1.41, -12.18, 12.0], [2.81, -11.37, 14.3], [1.39, -10.55, 16.61], [1.38, -12.18, 18.99], [1.4, -8.94, 7.38], [0.0, -8.12, 9.7], [0.0, -9.74, 12.0], [1.41, -8.93, 14.3], [-0.02, -8.12, 16.61], [-0.02, -9.74, 19.02], [8.44, -16.25, 7.38], [7.03, -15.43, 9.7], [7.03, -17.05, 12.0], [8.44, -16.24, 14.3], [7.02, -15.43, 16.61], [7.0, -17.05, 19.02], [7.03, -13.81, 7.38], [5.63, -13.0, 9.7], [5.63, -14.62, 12.0], [7.03, -13.8, 14.3], [5.61, -13.0, 16.6], [5.59, -14.62, 18.97], [5.62, -11.38, 7.38], [4.22, -10.56, 9.7], [4.22, -12.18, 12.0], [5.63, -11.37, 14.3], [4.21, -10.56, 16.59], [4.18, -12.19, 18.93], [4.22, -8.94, 7.38], [2.81, -8.12, 9.7], [2.81, -9.74, 12.0], [4.22, -8.93, 14.3], [2.8, -8.12, 16.59], [2.78, -9.73, 18.93], [2.81, -6.5, 7.38], [1.41, -5.69, 9.7], [1.41, -7.31, 12.0], [2.81, -6.5, 14.3], [1.39, -5.69, 16.58], [1.37, -7.29, 18.95], [1.4, -4.07, 7.38], [0.0, -3.25, 9.7], [0.0, -4.87, 12.0], [1.41, -4.06, 14.3], [-0.02, -3.25, 16.58], [-0.03, -4.87, 18.94], [-0.0, -6.5, 7.38], [8.44, -13.0, 9.7], [8.44, -14.62, 12.0], [0.0, -6.5, 14.3], [8.42, -13.0, 16.6], [8.41, -14.61, 19.01], [8.44, -11.38, 7.38], [7.03, -10.56, 9.7], [7.03, -12.18, 12.0], [8.44, -11.37, 14.3], [7.02, -10.56, 16.6], [7.01, -12.17, 18.97], [7.03, -8.94, 7.38], [5.63, -8.12, 9.7], [5.63, -9.74, 12.0], [7.03, -8.93, 14.3], [5.62, -8.12, 16.61], [5.61, -9.74, 18.95], [5.62, -6.5, 7.38], [4.22, -5.69, 9.7], [4.22, -7.31, 12.0], [5.63, -6.5, 14.3], [4.21, -5.68, 16.59], [4.2, -7.31, 18.94], [4.22, -4.07, 7.38], [2.81, -3.25, 9.7], [2.81, -4.87, 12.0], [4.22, -4.06, 14.3], [2.8, -3.25, 16.58], [2.79, -4.88, 18.9], [1.4, -13.81, 7.38], [0.0, -13.0, 9.7], [1.41, -2.44, 12.0], [1.41, -13.8, 14.3], [-0.02, -12.99, 16.59], [1.38, -2.43, 18.9], [-0.0, -11.38, 7.38], [8.44, -17.87, 9.7], [0.0, 0.0, 12.0], [0.0, -11.37, 14.3], [8.42, -17.86, 16.61], [9.82, -7.3, 18.96], [-0.0, -1.63, 7.38], [8.44, -8.12, 9.7], [8.44, -9.74, 12.0], [0.0, -1.62, 14.3], [8.42, -8.12, 16.6], [8.42, -9.75, 18.96], [8.44, -6.5, 7.38], [7.03, -5.69, 9.7], [7.03, -7.31, 12.0], [8.44, -6.5, 14.3], [7.02, -5.68, 16.62], [7.01, -7.31, 19.02], [5.62, -16.25, 7.38], [4.22, -15.43, 9.7], [5.63, -4.87, 12.0], [5.63, -16.24, 14.3], [4.21, -15.44, 16.61], [5.59, -4.87, 19.04], [1.34, -11.88, 33.5], [4.83, -12.31, 32.89], [2.58, -13.28, 31.52], [-0.11, -12.51, 31.3], [3.27, -11.05, 29.93], [2.54, -1.73, 29.31], [3.98, -12.66, 26.26], [0.5, -12.25, 25.64], [2.74, -11.27, 24.28], [5.44, -12.02, 24.07], [2.07, -13.51, 22.7], [4.21, -10.64, 22.09], [-0.06, -8.64, 33.5], [3.43, -9.06, 32.89], [1.18, -10.03, 31.52], [8.33, -16.57, 31.3], [1.86, -7.8, 29.93], [-0.28, -10.66, 29.31], [2.58, -9.42, 26.27], [-0.89, -9.0, 25.67], [1.35, -8.03, 24.3], [4.05, -8.81, 24.08], [0.65, -10.25, 22.7], [2.82, -7.4, 22.11], [8.37, -12.7, 33.5], [2.02, -5.81, 32.89], [-0.23, -6.78, 31.52], [6.92, -13.33, 31.3], [0.45, -4.56, 29.93], [8.16, -14.72, 29.31], [1.17, -6.17, 26.27], [7.53, -13.06, 25.65], [-0.07, -4.78, 24.28], [2.63, -5.53, 24.07], [-0.75, -7.02, 22.7], [1.39, -4.15, 22.08], [6.97, -9.45, 33.5], [0.61, -2.56, 32.89], [8.21, -10.84, 31.52], [5.52, -10.08, 31.3], [8.89, -8.62, 29.93], [6.76, -11.47, 29.31], [-0.23, -2.93, 26.26], [6.14, -9.81, 25.66], [8.38, -8.83, 24.3], [1.24, -2.32, 24.07], [7.68, -11.06, 22.7], [0.0, -0.89, 22.12], [5.56, -6.2, 33.5], [9.05, -6.62, 32.89], [6.8, -7.59, 31.52], [4.11, -6.83, 31.3], [7.48, -5.37, 29.93], [5.35, -8.22, 29.31], [8.2, -6.98, 26.27], [4.72, -6.57, 25.65], [6.96, -5.59, 24.29], [8.25, -18.51, 24.08], [6.29, -7.82, 22.7], [7.02, -17.13, 22.11], [4.16, -2.95, 33.5], [6.24, -15.55, 32.89], [5.39, -4.35, 31.52], [2.7, -3.58, 31.3], [4.67, -14.3, 29.93], [3.94, -4.97, 29.31], [5.39, -15.92, 26.28], [3.32, -3.32, 25.65], [4.17, -14.53, 24.3], [6.87, -15.3, 24.08], [4.88, -4.57, 22.7], [5.63, -13.9, 22.12]], "largest_force_eV_per_A": 0.076}, "notes_on_the_results": {"warnings": ["WTe₂ has few states at its Fermi level, which its faces, strain or doping can therefore move, and it's calculated without spin–orbit coupling."]}, "run_times": ["structure search with the learned potential PET-MAD and D3 (186 atoms): 215 s on 16 vCPUs (Intel Xeon).", "r²SCAN+rVV10 relaxation of a slab in our DFT code, 3 runs (72 to 186 atoms): 31 to 961 s each on 16 vCPUs (AMD EPYC, Intel Xeon).", "r²SCAN+rVV10 single point of a slab in our DFT code (186 atoms): 883 s on 60 vCPUs (Intel Xeon).", "r²SCAN+rVV10 single point of a slab in our DFT code, 2 runs (72 to 114 atoms): 148 to 492 s each on 16 vCPUs (Intel Xeon)."]}